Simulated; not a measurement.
{"formula": "Mg6Ag2Zn", "space_group": "P-3m1", "property": "plasma frequency and Fermi velocity", "method": {"name": "r²SCAN", "program": "The DFT code and BoltzTraP2 26.3.1", "known_error": "In our tests on 28 metals, its plasma frequencies missed the measured ones by 13% in the median and were mostly too high, most of all in the magnets Fe and FeSn, at 1.7 and 2.6 times the measured."}, "notes": ["BoltzTraP2 interpolated the bands from 1027 irreducible k-points. The sums over the Fermi surface are at 300 K, without spin–orbit coupling. The plasma frequency is Drude's, unscreened. All electrons are taken to have one mean free path λ, which isn't calculated. Correlations that make electrons heavier are left out."], "values": {"plasma_frequency_eV": 6.83, "rms_fermi_velocity_1e5_m_per_s": 11.1, "resistivity_times_mean_free_path_1e-16_ohm_m2": 12.2, "lowest_plasma_frequency_eV": 6.39, "highest_plasma_frequency_eV": 7.04, "resistivity_times_mean_free_path_along_best_axis_1e-16_ohm_m2": 11.8, "resistivity_times_mean_free_path_along_worst_axis_1e-16_ohm_m2": 13.2}, "structure": {"cell": {"a": 4.756, "c": 8.775}, "sites": [["Mg", "2c", 0, 0, 0.3112], ["Mg", "2d", "1/3", "2/3", 0.0957], ["Mg", "2d", "1/3", "2/3", 0.4431], ["Ag", "2d", "1/3", "2/3", 0.7631], ["Zn", "1a", 0, 0, 0]], "relaxed_in": "r²SCAN", "starting_structure": "a calculated one from the Alexandria database"}, "ground_state": {"method": "r²SCAN", "program": "dft", "energy_above_hull_meV_per_atom": 44, "magnetic_order": "none"}, "notes_on_the_results": {"notes": ["The plasma frequency is 7.04 eV in the ab plane and 6.39 along c, with a root mean square of 6.83. On their own k-mesh, these sums have 0.28 states per eV and atom at the Fermi level.", "The resistivity times λ is 11.8 × 10⁻¹⁶ Ω m² in the ab plane and 13.2 along c, with a harmonic mean of 12.2."]}, "run_times": {"this_property": ["r²SCAN single point with band energies (9 atoms, 320 k-points, bands at 69 k-points): 13 s on 4 vCPUs (AMD EPYC).", "r²SCAN single point with band energies, 6 runs (9 atoms, 320 k-points): from 8 s (bands at 161 k-points) to 15 s (bands at 1,027 k-points) on 16 vCPUs (AMD EPYC), summing to 64 s.", "BoltzTraP2, band interpolation and Boltzmann transport, 4 runs (9 atoms, 7 bands): from 15 s (69 irreducible k-points) to 20 s (1,027 irreducible k-points) on 4 vCPUs (AMD EPYC), summing to 67 s.", "Together these used 22 vCPU-minutes."]}}